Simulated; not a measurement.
{"formula": "Ca5Al2Sb6", "space_group": "Pbam", "property": "point defect", "of": {"defect": "Te on Sb's site", "site": ["Sb", "4h", 0.1562, 0.0939, 0.5]}, "method": {"name": "r²SCAN+rVV10 supercell at one k-point, searched from several starting structures in PBEsol, corrected for its size, and set against HSE06's band edges", "program": "VASP 6.6.1, with our DFT code for the band edges and the permittivity, and pydefect 0.10.1 for the correction"}, "caution": "Some of these results are doubtful; see the notes after them.", "structure": {"cell": {"a": 12.033, "b": 14.018, "c": 4.456}, "sites": [["Ca", "2a", 0, 0, 0], ["Ca", "4g", 0.0922, 0.2477, 0], ["Ca", "4g", 0.1742, 0.513, 0], ["Al", "4h", 0.169, 0.7117, 0.5], ["Sb", "4g", 0.1612, 0.8212, 0], ["Sb", "4h", 0.0241, 0.4002, 0.5], ["Sb", "4h", 0.1562, 0.0939, 0.5]], "relaxed_in": "r²SCAN+rVV10", "starting_structure": "a calculated one from the Materials Project"}, "values": {"host_band_gap_eV": 0.63, "stable_charges": [1, 0], "further_charges_may_be_stable": true, "transition_levels": [{"charges": "+1/0", "above_valence_band_eV": null, "below_conduction_band_eV": null}], "formation_energy_with_fermi_level_at_valence_band_top_eV": {"+1": 0.44, "0": null, "-1": 1.8}, "formation_energy_with_fermi_level_in_mid_gap_eV": 0.75, "growth_for_these_energies": {"favours_the_defect": "most", "chemical_potentials_from_elements_at_0_K_eV": {"Te": -1.89, "Sb": -0.38}, "in_equilibrium_with": ["solid AlSb from the Materials Project", "solid Ca₃AlSb₃ from the Materials Project", "solid CaTe from the Materials Project"]}, "unpaired_electrons": {"+1": 0, "0": 1}}, "ground_state": {"method": "r²SCAN+rVV10", "program": "our DFT code", "energy_above_hull_meV_per_atom": 0, "magnetic_order": "none"}, "notes_on_the_results": {"notes": ["Charges from +1 to −1 were calculated, in a supercell of 78 atoms whose images lie 12.0 Å apart. There, at one mean-value k-point, away from Γ, VASP relaxed 13 defect structures with PBEsol, and then, with r²SCAN+rVV10, the best at each charge that the defect held. A relaxation stops, often at its first step in the second functional, once it is predicted to gain under 4 meV more in the first or 8 meV in the second, and that gain is counted. One that runs out of steps may have up to 50 meV left. The size correction (after Kumagai and Oba) uses a static permittivity of 15.3 to 18.9 by axis, from our DFT code's perturbation theory with r²SCAN. That functional gives this crystal a direct gap of only 0.39 eV, so the permittivity is a rough one, from a coarse k-mesh that avoids the points of high symmetry. Of three sites it is on the one that is lowest at a charge of +1, by 0.19 and 0.60 eV in PBEsol. Its other charges were started only there, and on another site its levels may differ.", "Aligned by the mean electrostatic potential, HSE06's valence-band top lies 0.15 eV below r²SCAN+rVV10's, and its conduction-band bottom 0.12 eV above r²SCAN+rVV10's, whose gap is 0.36 eV with the supercell's settings. These values leave out spin–orbit coupling, which narrows the ground state's gap by 0.06 eV. Unless it is said below, a deep level stays put while those edges move, so its depth changes by that edge's shift.", "It isn't known whether the defect can turn negative.", "At a charge of +1, it has 1 Al at 2.76 Å and 6 Ca at 3.24 to 3.28 Å, where Sb had 1 Al at 2.67 Å and 6 Ca at 3.19 to 3.23 Å. At a charge of 0 the defect has the localised electron. It is shared by two Sb that were already bonded, and hold 26% and 25% of its orbital. Their bond lengthens from 2.86 to 3.10 Å. The first Sb's bond to Al, of 2.81 Å, shortens by 0.09 Å, and its 6 bonds to Ca, of 3.18 to 3.49 Å, shorten by between 0.01 and 0.09 Å.", "The following capture's numbers are only for information, and aren't settled, since the energy of one of its two charges isn't. At a charge of 0 the defect can capture a hole from the valence-band top, which frees 0.45 eV. The atoms then move, by 3.2 amu^½ Å in mass-weighted distance, and give 0.31 eV to phonons, so the emission peaks at 0.14 eV. Of that relaxation, 0.04 eV is the correction for the cell's size, mostly for the ions' polarisation beyond it. The motion and its forces are only those within the cell. By the forces that set off that motion, the phonons' mean energy is 21 meV, and so the Huang–Rhys factor is 15. That makes the band 0.19 eV wide at half its height in the cold, and 0.31 eV at 300 K. The two states' parabolas cross 0.01 eV up, which is the classical barrier to capture without light. Any error in HSE06's gap passes into these energies.", "At a charge of −1 the extra electrons spread widely from each of the search's usual starting structures that settled in PBEsol, whose conduction band lies too low. So four distorted starting structures were relaxed again at a k-point where that band lies 0.17 eV higher. None gave a settled structure with those electrons localised in the gap. A DX centre isn't ruled out.", "At a charge of 0 the electron is loosely trapped. In our tests such ones came out up to 1.1 eV deeper than in HSE06, so that charge's energy and levels aren't settled.", "These numbers aren't settled, and are only for information. With the Fermi level at the valence-band top, the formation energy came out at 0.89 eV at a charge of 0. A localised carrier's energy is from an orbital of the distorted cell without it, and moves with its band edge from r²SCAN to HSE06. Counted from the valence-band top, the runs put the level (+1/0) at 0.45 eV.", "At a charge of −1, where it isn't stable, the last carriers may be the band's own, which only so small a cell holds near the defect. Only the nearest neighbours are listed, so longer bonds may be left out.", "The remaining notes are on the crystal's structure and ground state.", "The ground state's band edges weren't searched for again with spin–orbit coupling, so its gap with that may be too wide.", "In r²SCAN+rVV10, a gap as narrow as this crystal's is often half the real one, or less."], "on_the_method": {"known_error": "Twenty donors' levels were 0.15 eV from measured ones on average, but the seven deeper than 0.1 eV were 0.4 off and the worst 1.4; formation energies were 0.5 eV off for Schottky and Frenkel pairs, nearly all in halides, and a like calculation of neutral oxygen vacancies was 0.8 eV off."}}, "run_times": {"this_property": ["Our DFT code, r²SCAN single point, 2 runs (26 atoms): 22 s (12 k-points) and 56 s (81 k-points) on 4 vCPUs (Intel Xeon).", "Our DFT code, r²SCAN single point with band energies (26 atoms, 40 k-points, bands at 71 k-points): 4 s on one H100 GPU.", "Our DFT code, r²SCAN single point with band energies, 2 runs (26 atoms, 40 k-points): 28 s (bands at 12 k-points) and 73 s (bands at 7 k-points) on 4 vCPUs.", "Our DFT code, HSE06 single point with band energies (26 atoms, 12 k-points, bands at 2 k-points): 4.8 min on 32 vCPUs (Intel Xeon).", "Our DFT code, r²SCAN single point with band energies (26 atoms, 32 k-points, bands at 4 k-points): 11 s on 16 vCPUs (Intel Xeon).", "Our DFT code, r²SCAN DFPT permittivity and Born charges with their ground state (26 atoms, 12 k-points): 5.2 min on 16 vCPUs (AMD EPYC).", "Our DFT code, r²SCAN DFPT Γ-point phonons with their ground state (26 atoms, 12 k-points): 36 min on 16 vCPUs (Intel Xeon).", "pydefect, finite-size charge corrections, 18 runs: 2 to 4 s each on 4 vCPUs, summing to 46 s.", "Its runs, timed or not, include those on the perfect crystal, and any on an element, but not those behind its hull of competing phases."]}}